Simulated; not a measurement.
{"step": "HCO* → CO* + H*", "covered_by": "CO*, 6 in the cell, or 6.0 a nm²", "face": "Rh(111)", "about": "Part of a network of reactions for the thermal atomic layer deposition of Rh on itself. The slab was cut from the crystal at rev-vdW-DF2's lattice (a = 3.811 Å), and is 6.6 Å thick, with its lowest 50% of atoms held. In rev-vdW-DF2's tests of this slab with Cl, CO and an adatom, a finer k-mesh than the energies' moved an energy of adsorption by up to 0.01 eV (0.6%), a wider cell (where the site was the same) by 0.04 eV (2.1%), and more held layers by 0.06 eV (3.0%), where the percentages are of those energies' mean size. The clean slab has no moment in rev-vdW-DF2, but r²SCAN+rVV10 has a magnetic state that is 3 meV an atom lower, which isn't used.", "method": "Plane-wave PAW DFT in our DFT code. rev-vdW-DF2 made the structures and vibrations, from starts that learned potentials proposed, and r²SCAN+rVV10, optB88-vdW and RPBE are single points on those structures. optB88-vdW is close kin to rev-vdW-DF2, so their agreement shows little. RPBE has no dispersion, so it binds large fragments too weakly, to the slab and to each other. A star marks what is adsorbed. Energies are electronic, with no zero-point energy unless they say so. PET-MAD ran with D3 dispersion. The slab is Rh64, with its lowest 32 atoms held, in a cell of 1.01 nm² by 22.5 Å, with a dipole correction. Its k-mesh is 2×2 shifted for structures and 3×3 shifted for energies, which are extrapolated from a Gaussian smearing of 0.2 eV. Each energy had a search for lower electronic states. rev-vdW-DF2's also tested for a magnet, and the other methods have spin only where it found one. In a bond or a structure the slab's atoms are marked (s) and the layer's (l), and z is from the slab's highest atom under the layer alone. Atoms count as bonded within 1.22 times the sum of their covalent radii plus 0.1 Å, and hollows of different stacking aren't told apart. Wavenumbers are with the slab held still, so by the reduced mass the stretch of a bond to one of its atoms is too low, by up to about half where that atom is much the lighter. The layer is held still too, so the stretch of a heavy atom's bond to one of its light atoms can be several times too low. The layer's copies are spectators, and whatever the equation names is added to them. Every structure has that same count, which stay whole on the slab but are arranged anew, and its energy is taken against the layer alone, as its own search arranged it, which needn't be the lowest way. What is added can squeeze the spectators into the rest of a small cell, which can cost more than on a wide face at this coverage. Only a metal atom that is added, bare or in a complex, may bond to spectators, and not if one of its ligands is their like. Any other bond to one counts as another species, and so as another step. Whether such a layer would form, or last at a process's temperature, isn't tested here. Each reactant and product is at its lowest found, in a cell of its own with the whole layer.", "the_layer_alone_in_rev-vdW-DF2": {"copies_by_their_bonds": {"C to 3 Rh": 6}}, "search": "The learned potential PET-MAD began 18 scans and 40 guesses with the bonds half made, tried tops in 80 further arrangements of the spectators, and refined the lowest. DFT tried 3 of its lowest paths, and a lower one may exist. Moves between sites, of the spectators too, are taken to be faster than the step.", "known_errors": ["Against 15 barriers of small molecules on Ru, Rh, Ir and NiAl, derived from measurements (three are those of functionals that match molecular beams, one of them RPBE), the mean absolute error was 0.41 eV (46% of the mean size) in rev-vdW-DF2, 0.50 (55%) in r²SCAN+rVV10, 0.35 (39%) in optB88-vdW and 0.16 (18%) in RPBE. On average rev-vdW-DF2 put the 7 from the gas 0.56 eV (77%) too low, the 5 splittings on the surface 0.29 eV (31%) too low and the 3 recombinations 0.28 eV (22%) too high. In rev-vdW-DF2, 29 differences between them of over 0.2 eV (0.87 on average) were 58% off, and 86% had the right sign. So rev-vdW-DF2 missed our pass mark (0.2 eV and 25%, with differences under 50% off and 85% right in sign). RPBE met it. Trends between faces are barely tested. No measured case had a halogen, a precursor or a large ligand, or was on Mo or a silicide.", "That check is of clean faces. Among spectators only two values were checked, water's binding among O on Ru and CO's barrier to burning among O on Rh (with 0.44 of a layer, against the measured 0.5), and the mean absolute error was 0.18 eV (20% of the mean size) in rev-vdW-DF2, 0.33 (37%) in r²SCAN+rVV10, 0.18 (21%) in optB88-vdW and 0.27 (30%) in RPBE. These are too few for a pass.", "A lower arrangement may exist. A fragment that is no step's reactant has seldom had such a start.", "Of 161 random states and tops on covered faces, a search twice as long from another seed found one lower by over 0.1 eV for 29 (18%), by 1.12 eV at most, and only a higher one for 25. It found one for 1 of the 2 that had none.", "In 14 random cases with no spin in the narrower cells, VASP's r²SCAN+rVV10 gave the saddles' heights over their two ends within 0.008 eV of this program's on average (1.0% of their mean size), and 0.04 eV at worst."], "outcome": "The top is a saddle that was converged on DFT's forces, with a negative curvature along its mode. DFT relaxations from its two sides gave the structures before and after it. Those could stop at 0.05 eV/Å, so either may be a shelf and no true minimum.", "top_above_the_reactants_eV": {"covered": {"rev-vdW-DF2": 0.48, "r²SCAN+rVV10": 0.46, "optB88-vdW": 0.52, "RPBE": 0.47, "range": "0.06 eV, 12% of their mean size (0.06 eV without RPBE)"}, "clean": {"rev-vdW-DF2": 0.34, "r²SCAN+rVV10": 0.31, "optB88-vdW": 0.39, "RPBE": 0.35}}, "top_above_the_products_eV": {"covered": {"rev-vdW-DF2": 1.33, "r²SCAN+rVV10": 1.39, "optB88-vdW": 1.35, "RPBE": 1.48, "range": "0.15 eV, 11% of their mean size (0.06 eV without RPBE)"}, "clean": {"rev-vdW-DF2": 1.42, "r²SCAN+rVV10": 1.45, "optB88-vdW": 1.4, "RPBE": 1.5}}, "reaction_energy_eV": {"covered": {"rev-vdW-DF2": -0.85, "r²SCAN+rVV10": -0.93, "optB88-vdW": -0.83, "RPBE": -1.01, "range": "0.18 eV, 20% of their mean size (0.10 eV without RPBE)", "signs": "agree"}, "clean": {"rev-vdW-DF2": -1.08, "r²SCAN+rVV10": -1.15, "optB88-vdW": -1.01, "RPBE": -1.15}}, "rise_of_the_top_from_the_clean_face_eV": {"rev-vdW-DF2": 0.12, "r²SCAN+rVV10": 0.15, "optB88-vdW": 0.1, "RPBE": 0.22, "range": "0.12 eV, 81% of their mean size (0.05 eV without RPBE)", "signs": "agree"}, "rates": {"about": "By transition-state theory, at kT/h over the highest in free energy of the top and the two sides, with no tunnelling, diffusion or count of equivalent paths. Where two fragments meet, a constant is per site, and is to be multiplied by both coverages. The adsorbate's atoms vibrate harmonically on a rigid slab, with imaginary modes and those under 50 cm⁻¹ raised to that, which understates the entropy of what is loosely bound. They leave out the layer's own vibrations and the entropy of its arrangements.", "°C": [200, 300, 400], "forward": {"rev-vdW-DF2_zero_point_change_to_the_top_eV": -0.1, "rev-vdW-DF2_prefactor_over_the_top_at_300_°C_per_s": "1.3e+13", "log10_rate_constant_per_s": {"rev-vdW-DF2": [9.0, 9.7, 10.3], "r²SCAN+rVV10": [9.2, 9.9, 10.4], "optB88-vdW": [8.5, 9.4, 10.0], "RPBE": [9.1, 9.9, 10.4], "range": [0.7, 0.5, 0.4], "range_without_RPBE": [0.7, 0.5, 0.4]}}, "backward": {"rev-vdW-DF2_zero_point_change_to_the_top_eV": 0.01, "rev-vdW-DF2_prefactor_over_the_top_at_300_°C_per_s": "2.1e+12", "log10_rate_constant_per_s": {"rev-vdW-DF2": [-2.0, 0.5, 2.3], "r²SCAN+rVV10": [-2.6, 0.0, 1.8], "optB88-vdW": [-2.2, 0.3, 2.1], "RPBE": [-3.6, -0.8, 1.1], "range": [1.6, 1.3, 1.2], "range_without_RPBE": [0.6, 0.5, 0.5]}}}, "in_rev-vdW-DF2": {"apart": {"HCO*": "C to 2 Rh; O to 1 Rh", "CO*": "C to 1 Rh", "H*": "H to 3 Rh"}, "along_the_path": {"before": {"eV_against_the_top_on_the_structures_mesh": -0.4, "parting_C1–H2_Å": 1.11, "bonded": "C to 2 Rh; O to 1 Rh"}, "top": {"eV_against_the_top_on_the_structures_mesh": 0.0, "parting_C1–H2_Å": 1.19, "bonded": "C to 3 Rh; H to 1 Rh; O to 1 Rh"}, "after": {"eV_against_the_top_on_the_structures_mesh": -1.36, "parting_C1–H2_Å": 3.12, "bonded": "C to 3 Rh; H to 3 Rh"}}, "at_the_top": {"bonds_to_the_slab_Å": {"C1–Rh(s)": [2.04, 2.15, 2.23], "H2–Rh(s)": [1.95], "O3–Rh(s)": [2.25]}, "own_bonds_Å": {"C1–H2": 1.19, "C1–O3": 1.24}, "bader_charge_e": -0.27, "bader_charges_e": {"C1": 0.62, "H2": 0.09, "O3": -0.98}, "work_function_eV": {"the_layer_alone": 6.9, "with_it": 6.83}, "wavenumbers_cm-1": "351i 139 175 289 383 557 1046 1453 2108", "to_the_nearest_spectators_Å": ["C1–C(l) 3.10", "O3–C(l) 3.45", "O3–C(l) 3.58"], "structure_Å": "C1 0.00 0.00 1.40; H2 -0.79 -0.81 1.77; O3 0.11 1.05 2.06; Rh(s) -1.38 -0.71 -0.09; Rh(s) 1.34 -0.70 0.02; Rh(s) 0.01 1.64 -0.11; C(l) 2.72 -1.48 1.41; C(l) 2.71 3.22 1.41; C(l) -2.69 3.17 1.39"}}, "doubts": ["Some of these results are doubtful; see the notes after them."], "notes_on_the_results": {"doubts": ["In rev-vdW-DF2 1 of 3 starts of HCO* on the clean face didn't stay as they were. The lowest of those became CO* + H*, 1.05 eV below the given state, which may be short-lived."]}, "run_times": ["a search for a fragment's layers with the learned potential PET-MAD (104 atoms): 1,546 s on 16 vCPUs (AMD EPYC).", "anneals by molecular dynamics, and relaxations with a learned potential, and not DFT (76 atoms): 81 s on one shared H100.", "relaxations with a learned potential, and not DFT (76 atoms): 2 s on one shared H100.", "rev-vdW-DF2 relaxation of a slab in our DFT code, 4 runs (76 atoms): 43 to 188 s each on 16 vCPUs (AMD EPYC).", "rev-vdW-DF2 single point on a slab in our DFT code, with a search for lower electronic states, 4 runs (76 to 79 atoms): 33 to 405 s each on 16 vCPUs (AMD EPYC, Intel Xeon).", "a search for a fragment's poses with the learned potential PET-MAD (67 atoms): 134 s on 16 vCPUs (AMD EPYC).", "a search for a step's saddles with the learned potential PET-MAD, 2 runs (67 to 79 atoms): 608 to 1,309 s each on 16 vCPUs (AMD EPYC, Intel Xeon).", "a search for a fragment's poses among spectators with the learned potential PET-MAD (79 atoms): 631 s on 16 vCPUs (Intel Xeon).", "rev-vdW-DF2 search for a saddle and its ends in our DFT code, with the learned potential PET-MAD choosing the steps (79 atoms): 1,518 s on 16 vCPUs (Intel Xeon).", "r²SCAN+rVV10 single point on a slab in our DFT code, with a search for lower electronic states, 2 runs (76 to 79 atoms): 191 to 470 s each on 16 vCPUs (AMD EPYC, Intel Xeon).", "optB88-vdW single point on a slab in our DFT code, with a search for lower electronic states, 2 runs (76 to 79 atoms): 56 to 182 s each on 16 vCPUs (AMD EPYC, Intel Xeon).", "RPBE single point on a slab in our DFT code, with a search for lower electronic states, 2 runs (76 to 79 atoms): 45 to 58 s each on 16 vCPUs (AMD EPYC).", "rev-vdW-DF2 force constants of an adsorbate by finite differences in our DFT code (79 atoms): 788 s on 16 vCPUs (Intel Xeon)."]}